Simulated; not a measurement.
{"formula": "ScHfIn2", "space_group": "P4/mmm", "property": "a calculation that gave no result", "of": {"calculation": "magnetocrystalline anisotropy", "settings": {"functional": "r2SCAN", "self-consistent": false}}, "method": {"name": "magnetocrystalline anisotropy, for the crystal as relaxed in r²SCAN", "program": "dft"}, "notes": ["The remaining notes are on the crystal's structure and ground state.", "r²SCAN can give a metal moments that are too large, or that the real one lacks, and can choose the wrong order."], "caution": "The crystal's structure or ground state is in some doubt; see the notes after the results.", "structure": {"cell": {"a": 3.136, "c": 8.844}, "sites": [["Sc", "1a", 0, 0, 0], ["Hf", "1b", 0, 0, 0.5], ["In", "2h", 0.5, 0.5, 0.2515]], "relaxed_in": "r²SCAN", "starting_structure": "a calculated one from the Alexandria database"}, "ground_state": {"method": "r²SCAN", "program": "dft", "energy_above_hull_meV_per_atom": 1, "magnetic_order": "antiferromagnetic", "kind_of_order_is_decided_in_this_method": false}, "notes_on_the_results": {"notes": ["The anisotropy is not settled, since the spins' response to spin–orbit coupling could not be solved.", "The remaining notes are on the crystal's structure and ground state.", "The magnetic order is undecided, since the lowest states are too close to rank with confidence."]}, "run_times": {"this_calculation": ["r²SCAN single point with force-theorem magnetic anisotropy, stopped by an error (8 atoms, 288 k-points, spin-polarised): 33 s on 16 vCPUs (AMD EPYC)."]}}